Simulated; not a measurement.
{"material": "amorphous Hf₀.₉Al₀.₁O₁.₁₉N₀.₅₁ on Ga₂AsP", "family": "amorphous insulators on silicon, germanium and other cubic channels", "design": {"channel": "Ga2AsP", "host": "Hf", "guest": "Al", "share": 0.1, "nitrogen": 0.3}, "what": "one periodic stack of amorphous Hf₀.₉Al₀.₁O₁.₁₉N₀.₅₁ and Ga₂AsP(001), with two interfaces", "formula": "Al5Ga48Hf42As20N27O63P20", "method": "A stack is periodic, with two abrupt interfaces on Ga₂AsP(001), and has no native oxide, interlayer, hydrogen or fixed charge. Both of the channel's faces end in Ga. The insulator has just enough extra anions to take the electrons of the faces' cut bonds. The channel is an unstrained, ordered cell of eight atoms, and not a random alloy. The insulator was melted and quenched between the faces by the learned potential PET-MAD, with every mass set to 25 u, under restraints that keep the channel whole, its back bonds free of anions, the anions apart and the film unpolarised. Then r²SCAN relaxed it for up to about eight steps at one k-point, with the channel's inner planes held, and lined up the two sides by the potentials at their atoms. The insulator's edges are medians over 6 cells of the glass alone, which PET-MAD quenched and r²SCAN relaxed. They are from PBE0 with 1/ε∞ of exact exchange, in one snapshot of PET-MAD's zero-point and 300 K vibrations. The channel's edges are HSE06's at r²SCAN's lattice, with the valence edge raised as spin–orbit coupling raises r²SCAN's. The code is our DFT code, but for the channel's lattice and spin–orbit shift and the glass's ε∞, which are VASP's.", "check_against_measurements": {"summary": "This method failed its check, against internal photoemission from one group on 12 channels and photoemission from seven groups on silicon. Between channels, a change in the insulator's conduction edge over the channel's valence edge was 0.68 eV off (root mean square), where 0.5 was allowed and predicting no change gives 0.70. A change of insulator was 0.69 eV off for electrons, against 0.64, and 0.87 for holes, against 0.92. Without silica, both were about twice as far off as predicting no change. Against internal photoemission, the conduction edges of insulators other than silica lay 0.5 eV too low on silicon, on average, and 0.5 eV too high on germanium. Barriers for holes were 0.7 eV too high on average, and Al₂O₃'s and HfO₂'s on silicon 0.9 to 2.3 eV too high. Nine of the alloy channels weren't compared, SiGe among them. The channel's gap, which the barrier for electrons subtracts, is unchecked, as are the density, the permittivity and the bonds.", "properties": {}}, "caveats": ["The potential feels no long-range field, and it sets where the ions near the interface end up, and so the interface's dipole. Melting eight pairs again in r²SCAN moved their mean barriers by up to 0.7 eV, and the standard errors leave that out.", "A stack has a gap if r²SCAN gives it over 0.3 eV at its one k-point. The others are averaged in, and the mean is unsound if they are the majority.", "By our own rule, a cell is partly crystallised if its cations' strongest Bragg peak is over half a perfect crystal's. Glassy ones have 0.15 to 0.4 of it, and some lie between.", "The hybrid's gaps of these glasses can miss those of real films by about 2 eV either way. Silica's is 9.9 eV against a measured 8.9 (Afanas'ev and Stesmans, 2000)."], "this_stack": {"electron_barrier_ev": 0.32, "hole_barrier_ev": 2.245, "r2scan_gap_at_one_k_point_ev": 1.906}, "mean_of_all_stacks": {"electron_barrier_ev": 0.933, "hole_barrier_ev": 1.633, "percent_with_a_gap": 90.0}, "partly_crystallised": false, "strongest_bragg_peak_of_the_cations": 0.477, "mean_atom_of_the_channel_faces": {"bonds_to_insulator_anions": 2.0, "bonds_to_insulator_cations": 0.062, "bonds_along_the_face": 0.0, "share_with_under_four_bonds": 0.062}, "largest_force_left_ev_angstrom": 0.046, "quench_ps": 13.8, "structure_from_learned_potential": {"lattice_angstrom": [[11.115, 0.0, 0.0], [0.0, 11.115, 0.0], [0.0, 0.0, 29.555]], "sites_fractional": [["Ga", 0.0159, 0.0239, 0.4788], ["Ga", 0.2225, 0.2309, 0.4825], ["Ga", 0.0399, 0.5117, 0.4707], ["Ga", 0.2002, 0.7796, 0.4811], ["Ga", 0.5291, 0.0062, 0.4653], ["Ga", 0.7028, 0.2584, 0.4774], ["Ga", 0.4999, 0.5206, 0.4613], ["Ga", 0.7367, 0.7216, 0.4608], ["P", 0.1356, 0.3683, 0.4264], ["As", 0.3736, 0.1284, 0.4296], ["P", 0.1118, 0.891, 0.4237], ["As", 0.3562, 0.651, 0.4281], ["P", 0.615, 0.3794, 0.4209], ["As", 0.8689, 0.1418, 0.4326], ["P", 0.6399, 0.8755, 0.4191], ["As", 0.8885, 0.6157, 0.4187], ["Ga", 0.0017, 0.2523, 0.3792], ["Ga", 0.2485, 0.0044, 0.3784], ["Ga", 0.0042, 0.7544, 0.3751], ["Ga", 0.2512, 0.5044, 0.3784], ["Ga", 0.4976, 0.2459, 0.3766], ["Ga", 0.7593, 0.0096, 0.3772], ["Ga", 0.5021, 0.7521, 0.3769], ["Ga", 0.7478, 0.4994, 0.3749], ["P", 0.125, 0.125, 0.3291], ["As", 0.375, 0.375, 0.3291], ["P", 0.125, 0.625, 0.3291], ["As", 0.375, 0.875, 0.3291], ["P", 0.625, 0.125, 0.3291], ["As", 0.875, 0.375, 0.3291], ["P", 0.625, 0.625, 0.3291], ["As", 0.875, 0.875, 0.3291], ["Ga", 0.0044, 0.0, 0.2821], ["Ga", 0.2456, 0.25, 0.2821], ["Ga", 0.0044, 0.5, 0.2821], ["Ga", 0.2456, 0.75, 0.2821], ["Ga", 0.5044, 0.0, 0.2821], ["Ga", 0.7456, 0.25, 0.2821], ["Ga", 0.5044, 0.5, 0.2821], ["Ga", 0.7456, 0.75, 0.2821], ["P", 0.125, 0.375, 0.2351], ["As", 0.375, 0.125, 0.2351], ["P", 0.125, 0.875, 0.2351], ["As", 0.375, 0.625, 0.2351], ["P", 0.625, 0.375, 0.2351], ["As", 0.875, 0.125, 0.2351], ["P", 0.625, 0.875, 0.2351], ["As", 0.875, 0.625, 0.2351], ["Ga", 0.0044, 0.25, 0.188], ["Ga", 0.2456, 0.0, 0.188], ["Ga", 0.0044, 0.75, 0.188], ["Ga", 0.2456, 0.5, 0.188], ["Ga", 0.5044, 0.25, 0.188], ["Ga", 0.7456, 0.0, 0.188], ["Ga", 0.5044, 0.75, 0.188], ["Ga", 0.7456, 0.5, 0.188], ["P", 0.125, 0.125, 0.141], ["As", 0.375, 0.375, 0.141], ["P", 0.125, 0.625, 0.141], ["As", 0.375, 0.875, 0.141], ["P", 0.625, 0.125, 0.141], ["As", 0.875, 0.375, 0.141], ["P", 0.625, 0.625, 0.141], ["As", 0.875, 0.875, 0.141], ["Ga", 0.0147, 0.9917, 0.0924], ["Ga", 0.2448, 0.2498, 0.0914], ["Ga", 0.0039, 0.5018, 0.0946], ["Ga", 0.2559, 0.7407, 0.0931], ["Ga", 0.5053, 0.9968, 0.0939], ["Ga", 0.7518, 0.2382, 0.0923], ["Ga", 0.5088, 0.493, 0.0935], ["Ga", 0.7488, 0.7462, 0.0931], ["P", 0.1191, 0.3802, 0.0455], ["As", 0.3748, 0.1112, 0.0427], ["P", 0.1387, 0.8644, 0.0483], ["As", 0.3783, 0.6046, 0.0445], ["P", 0.6224, 0.3618, 0.0447], ["As", 0.8776, 0.1065, 0.0442], ["P", 0.6236, 0.8683, 0.0461], ["As", 0.8795, 0.6233, 0.0435], ["Ga", 0.9853, 0.262, 0.0015], ["Ga", 0.278, 0.9538, 0.9942], ["Ga", 0.0199, 0.743, 0.9938], ["Ga", 0.2154, 0.5217, 0.9944], ["Ga", 0.5193, 0.2149, 0.9964], ["Ga", 0.7323, 0.9894, 0.9939], ["Ga", 0.5068, 0.7353, 0.0006], ["Ga", 0.7872, 0.4478, 0.0079], ["O", 0.8003, 0.6158, 0.7733], ["O", 0.4207, 0.2434, 0.9444], ["O", 0.3031, 0.051, 0.618], ["Hf", 0.7846, 0.4563, 0.8519], ["Hf", 0.3753, 0.3593, 0.5676], ["O", 0.2386, 0.4059, 0.946], ["O", 0.7608, 0.0175, 0.5605], ["O", 0.1256, 0.3205, 0.6974], ["N", 0.2199, 0.9668, 0.9321], ["N", 0.9518, 0.1277, 0.7904], ["Hf", 0.966, 0.6895, 0.877], ["Hf", 0.6185, 0.5281, 0.5511], ["O", 0.9479, 0.7735, 0.6748], ["O", 0.6183, 0.1232, 0.4995], ["Hf", 0.8429, 0.6576, 0.6363], ["Hf", 0.7163, 0.9689, 0.8796], ["Hf", 0.2019, 0.4028, 0.7617], ["N", 0.4519, 0.8163, 0.6614], ["Hf", 0.9153, 0.1173, 0.578], ["N", 0.2384, 0.8599, 0.5389], ["O", 0.9685, 0.8974, 0.9758], ["O", 0.3332, 0.6744, 0.5835], ["O", 0.7208, 0.8779, 0.942], ["O", 0.4791, 0.8743, 0.4979], ["Hf", 0.869, 0.3916, 0.5617], ["Hf", 0.0273, 0.004, 0.9304], ["Hf", 0.6112, 0.1266, 0.5725], ["N", 0.6395, 0.1337, 0.8744], ["O", 0.5773, 0.5309, 0.7363], ["O", 0.7069, 0.3947, 0.7905], ["Hf", 0.2616, 0.494, 0.8845], ["Hf", 0.2128, 0.1689, 0.655], ["Hf", 0.1543, 0.7138, 0.5776], ["O", 0.4623, 0.2181, 0.5579], ["Hf", 0.42, 0.8396, 0.556], ["Hf", 0.7659, 0.2369, 0.9215], ["O", 0.1527, 0.6474, 0.8757], ["Hf", 0.694, 0.7183, 0.8194], ["O", 0.4973, 0.4816, 0.6069], ["O", 0.6549, 0.9768, 0.676], ["O", 0.654, 0.1333, 0.9704], ["Al", 0.8407, 0.8843, 0.5499], ["O", 0.8778, 0.0746, 0.6902], ["O", 0.1641, 0.8495, 0.6972], ["Hf", 0.6349, 0.8394, 0.6286], ["O", 0.0851, 0.1738, 0.9605], ["O", 0.1468, 0.5733, 0.7292], ["Hf", 0.9835, 0.1999, 0.7303], ["N", 0.1027, 0.6562, 0.5075], ["O", 0.5289, 0.2504, 0.8085], ["O", 0.927, 0.2396, 0.5337], ["N", 0.3294, 0.7718, 0.7576], ["O", 0.2268, 0.2304, 0.786], ["O", 0.3902, 0.832, 0.9721], ["O", 0.6681, 0.1358, 0.7442], ["Hf", 0.2569, 0.6881, 0.6946], ["O", 0.8416, 0.8146, 0.8503], ["O", 0.1578, 0.6133, 0.6413], ["N", 0.5286, 0.9647, 0.5893], ["Hf", 0.453, 0.8458, 0.8094], ["Hf", 0.7267, 0.9534, 0.7435], ["O", 0.3254, 0.321, 0.6377], ["Hf", 0.4985, 0.2499, 0.8821], ["N", 0.0675, 0.0958, 0.618], ["Hf", 0.2121, 0.7035, 0.8104], ["O", 0.6386, 0.3615, 0.6837], ["O", 0.0295, 0.3572, 0.7773], ["N", 0.8889, 0.8686, 0.751], ["Hf", 0.5166, 0.444, 0.7936], ["O", 0.0444, 0.8857, 0.8749], ["Hf", 0.3894, 0.1882, 0.7675], ["N", 0.8594, 0.3407, 0.9683], ["O", 0.4183, 0.4113, 0.8591], ["N", 0.9799, 0.9646, 0.5387], ["O", 0.5881, 0.8485, 0.8564], ["O", 0.8023, 0.8205, 0.6035], ["O", 0.0364, 0.724, 0.7995], ["O", 0.2534, 0.5244, 0.8101], ["Hf", 0.7533, 0.4649, 0.7247], ["N", 0.6792, 0.6914, 0.6707], ["O", 0.1431, 0.9546, 0.7971], ["O", 0.6114, 0.6531, 0.9589], ["Hf", 0.2261, 0.229, 0.9219], ["Hf", 0.5515, 0.5556, 0.8964], ["Al", 0.4497, 0.638, 0.6214], ["Hf", 0.4599, 0.4074, 0.6774], ["N", 0.7614, 0.0039, 0.8122], ["N", 0.3811, 0.6085, 0.9153], ["O", 0.826, 0.7593, 0.5142], ["N", 0.6412, 0.3827, 0.8977], ["O", 0.0993, 0.1187, 0.8734], ["N", 0.9024, 0.5449, 0.6915], ["Hf", 0.0206, 0.2548, 0.8352], ["Hf", 0.275, 0.7539, 0.9251], ["O", 0.6308, 0.6119, 0.4902], ["N", 0.849, 0.2808, 0.8584], ["N", 0.9136, 0.4959, 0.5123], ["N", 0.6037, 0.8209, 0.7634], ["O", 0.7709, 0.2042, 0.6105], ["Hf", 0.236, 0.9928, 0.8605], ["Hf", 0.058, 0.4731, 0.6648], ["O", 0.6942, 0.3562, 0.5336], ["O", 0.5526, 0.167, 0.6427], ["N", 0.3508, 0.0915, 0.7089], ["O", 0.9484, 0.5222, 0.8549], ["Hf", 0.0216, 0.9427, 0.6662], ["Al", 0.9411, 0.6504, 0.5271], ["Hf", 0.9505, 0.94, 0.8102], ["O", 0.7615, 0.5293, 0.594], ["O", 0.4638, 0.4656, 0.5206], ["Hf", 0.5371, 0.7064, 0.7125], ["O", 0.8401, 0.3017, 0.7128], ["N", 0.4026, 0.5843, 0.679], ["O", 0.1603, 0.3376, 0.8717], ["Al", 0.1377, 0.9836, 0.564], ["O", 0.8559, 0.0701, 0.9134], ["O", 0.9939, 0.3958, 0.6127], ["Hf", 0.2475, 0.9558, 0.7426], ["Hf", 0.7153, 0.1844, 0.6771], ["Hf", 0.4499, 0.0143, 0.6538], ["O", 0.9024, 0.6929, 0.9398], ["O", 0.559, 0.7048, 0.5812], ["Hf", 0.9418, 0.6963, 0.7401], ["O", 0.2367, 0.3333, 0.5305], ["O", 0.9728, 0.6628, 0.5854], ["O", 0.15, 0.0977, 0.5089], ["O", 0.3384, 0.1459, 0.8719], ["N", 0.3106, 0.8176, 0.8538], ["Al", 0.7445, 0.7183, 0.9355], ["O", 0.1054, 0.8675, 0.6108], ["N", 0.1564, 0.6659, 0.9684], ["N", 0.5444, 0.6048, 0.8259], ["Hf", 0.7231, 0.1836, 0.8111], ["N", 0.7308, 0.6257, 0.8815], ["O", 0.1142, 0.0712, 0.7076], ["O", 0.3799, 0.0077, 0.7967], ["N", 0.3893, 0.3668, 0.742]]}, "structure_after_r2scan": {"lattice_angstrom": [[11.115, 0.0, 0.0], [0.0, 11.115, 0.0], [0.0, 0.0, 29.555]], "sites_fractional": [["Ga", 0.0151, 0.0274, 0.4783], ["Ga", 0.2217, 0.2342, 0.4825], ["Ga", 0.0381, 0.5157, 0.4698], ["Ga", 0.2016, 0.7821, 0.4806], ["Ga", 0.5307, 0.0097, 0.4656], ["Ga", 0.7032, 0.2625, 0.4778], ["Ga", 0.4993, 0.5226, 0.4613], ["Ga", 0.7356, 0.7247, 0.4612], ["P", 0.1347, 0.3704, 0.4264], ["As", 0.3738, 0.1303, 0.43], ["P", 0.1115, 0.8937, 0.4236], ["As", 0.356, 0.653, 0.4282], ["P", 0.6147, 0.3819, 0.4209], ["As", 0.8677, 0.1443, 0.4327], ["P", 0.6394, 0.8777, 0.4191], ["As", 0.887, 0.6194, 0.4183], ["Ga", 0.0023, 0.2527, 0.3791], ["Ga", 0.2491, 0.0057, 0.3783], ["Ga", 0.006, 0.7561, 0.3751], ["Ga", 0.2509, 0.5051, 0.3784], ["Ga", 0.4983, 0.2466, 0.3767], ["Ga", 0.7594, 0.0105, 0.3769], ["Ga", 0.5029, 0.7528, 0.3769], ["Ga", 0.7477, 0.5, 0.3748], ["P", 0.125, 0.125, 0.3291], ["As", 0.375, 0.375, 0.3291], ["P", 0.125, 0.625, 0.3291], ["As", 0.375, 0.875, 0.3291], ["P", 0.625, 0.125, 0.3291], ["As", 0.875, 0.375, 0.3291], ["P", 0.625, 0.625, 0.3291], ["As", 0.875, 0.875, 0.3291], ["Ga", 0.0044, 0.0, 0.2821], ["Ga", 0.2456, 0.25, 0.2821], ["Ga", 0.0044, 0.5, 0.2821], ["Ga", 0.2456, 0.75, 0.2821], ["Ga", 0.5044, 0.0, 0.2821], ["Ga", 0.7456, 0.25, 0.2821], ["Ga", 0.5044, 0.5, 0.2821], ["Ga", 0.7456, 0.75, 0.2821], ["P", 0.125, 0.375, 0.2351], ["As", 0.375, 0.125, 0.2351], ["P", 0.125, 0.875, 0.2351], ["As", 0.375, 0.625, 0.2351], ["P", 0.625, 0.375, 0.2351], ["As", 0.875, 0.125, 0.2351], ["P", 0.625, 0.875, 0.2351], ["As", 0.875, 0.625, 0.2351], ["Ga", 0.0044, 0.25, 0.188], ["Ga", 0.2456, 0.0, 0.188], ["Ga", 0.0044, 0.75, 0.188], ["Ga", 0.2456, 0.5, 0.188], ["Ga", 0.5044, 0.25, 0.188], ["Ga", 0.7456, 0.0, 0.188], ["Ga", 0.5044, 0.75, 0.188], ["Ga", 0.7456, 0.5, 0.188], ["P", 0.125, 0.125, 0.141], ["As", 0.375, 0.375, 0.141], ["P", 0.125, 0.625, 0.141], ["As", 0.375, 0.875, 0.141], ["P", 0.625, 0.125, 0.141], ["As", 0.875, 0.375, 0.141], ["P", 0.625, 0.625, 0.141], ["As", 0.875, 0.875, 0.141], ["Ga", 0.0127, 0.9938, 0.0925], ["Ga", 0.2443, 0.2501, 0.0916], ["Ga", 0.0032, 0.5025, 0.0949], ["Ga", 0.2538, 0.742, 0.0934], ["Ga", 0.5042, 0.9979, 0.094], ["Ga", 0.7496, 0.2401, 0.0923], ["Ga", 0.5069, 0.4953, 0.0935], ["Ga", 0.7475, 0.7469, 0.0933], ["P", 0.1184, 0.3809, 0.0459], ["As", 0.3722, 0.1123, 0.0429], ["P", 0.137, 0.8671, 0.0485], ["As", 0.3742, 0.6064, 0.0445], ["P", 0.6205, 0.3644, 0.0449], ["As", 0.8749, 0.1081, 0.0439], ["P", 0.6218, 0.8695, 0.0466], ["As", 0.8784, 0.6249, 0.044], ["Ga", 0.9825, 0.2655, 0.0021], ["Ga", 0.2753, 0.9572, 0.9943], ["Ga", 0.0178, 0.7464, 0.9953], ["Ga", 0.2114, 0.5239, 0.9944], ["Ga", 0.5169, 0.2181, 0.9973], ["Ga", 0.7294, 0.9915, 0.9943], ["Ga", 0.5021, 0.7387, 0.0014], ["Ga", 0.7835, 0.4524, 0.0075], ["O", 0.7947, 0.6218, 0.7733], ["O", 0.417, 0.2447, 0.9454], ["O", 0.3037, 0.0566, 0.6187], ["Hf", 0.7827, 0.4612, 0.8533], ["Hf", 0.3733, 0.3639, 0.5674], ["O", 0.2345, 0.4076, 0.9462], ["O", 0.7585, 0.0203, 0.5611], ["O", 0.1232, 0.3235, 0.6976], ["N", 0.2189, 0.9777, 0.9324], ["N", 0.9487, 0.1312, 0.7905], ["Hf", 0.9626, 0.696, 0.8799], ["Hf", 0.6164, 0.5316, 0.5513], ["O", 0.9468, 0.7798, 0.6752], ["O", 0.6186, 0.1273, 0.4997], ["Hf", 0.8437, 0.6616, 0.6364], ["Hf", 0.7108, 0.9733, 0.8802], ["Hf", 0.2008, 0.4053, 0.7617], ["N", 0.4522, 0.8206, 0.6617], ["Hf", 0.9137, 0.1215, 0.5778], ["N", 0.2373, 0.8651, 0.538], ["O", 0.9673, 0.8994, 0.9754], ["O", 0.3314, 0.6805, 0.5837], ["O", 0.7159, 0.8808, 0.9425], ["O", 0.481, 0.8794, 0.4992], ["Hf", 0.8681, 0.3973, 0.5621], ["Hf", 0.0236, 0.0085, 0.9307], ["Hf", 0.6099, 0.1323, 0.573], ["N", 0.6363, 0.1385, 0.8746], ["O", 0.5745, 0.5342, 0.736], ["O", 0.7046, 0.4017, 0.7917], ["Hf", 0.2564, 0.496, 0.8844], ["Hf", 0.2123, 0.1733, 0.6549], ["Hf", 0.153, 0.7174, 0.5768], ["O", 0.4612, 0.2233, 0.5578], ["Hf", 0.4187, 0.8455, 0.5565], ["Hf", 0.7635, 0.2405, 0.9228], ["O", 0.1485, 0.6503, 0.8756], ["Hf", 0.6896, 0.7237, 0.8199], ["O", 0.4959, 0.4866, 0.6066], ["O", 0.6538, 0.9827, 0.676], ["O", 0.6514, 0.1367, 0.9711], ["Al", 0.8395, 0.8883, 0.5498], ["O", 0.8775, 0.0809, 0.6893], ["O", 0.166, 0.8553, 0.6961], ["Hf", 0.6366, 0.8462, 0.628], ["O", 0.0812, 0.178, 0.9606], ["O", 0.1503, 0.5707, 0.7279], ["Hf", 0.9823, 0.203, 0.7306], ["N", 0.1022, 0.6599, 0.5069], ["O", 0.5265, 0.2575, 0.8092], ["O", 0.9244, 0.2444, 0.534], ["N", 0.3243, 0.7743, 0.7582], ["O", 0.2264, 0.2308, 0.7852], ["O", 0.3868, 0.8356, 0.9723], ["O", 0.664, 0.1411, 0.7445], ["Hf", 0.256, 0.6916, 0.6944], ["O", 0.8382, 0.8169, 0.8508], ["O", 0.1551, 0.6177, 0.6409], ["N", 0.5275, 0.9707, 0.5899], ["Hf", 0.4476, 0.8471, 0.8098], ["Hf", 0.7203, 0.9585, 0.7442], ["O", 0.3231, 0.3268, 0.6377], ["Hf", 0.4953, 0.2548, 0.883], ["N", 0.0672, 0.0993, 0.6171], ["Hf", 0.2077, 0.7059, 0.8109], ["O", 0.638, 0.3669, 0.6833], ["O", 0.0291, 0.3587, 0.7782], ["N", 0.881, 0.8737, 0.7519], ["Hf", 0.5136, 0.4503, 0.7935], ["O", 0.0404, 0.8866, 0.8759], ["Hf", 0.3897, 0.1923, 0.7676], ["N", 0.8575, 0.3444, 0.9687], ["O", 0.4162, 0.4173, 0.8608], ["N", 0.978, 0.969, 0.538], ["O", 0.5843, 0.8544, 0.8563], ["O", 0.8033, 0.8257, 0.6036], ["O", 0.035, 0.7316, 0.7972], ["O", 0.2515, 0.5268, 0.8102], ["Hf", 0.7516, 0.4683, 0.725], ["N", 0.6821, 0.7005, 0.6712], ["O", 0.1389, 0.961, 0.7974], ["O", 0.6045, 0.6563, 0.9594], ["Hf", 0.2239, 0.2308, 0.923], ["Hf", 0.5451, 0.5585, 0.8971], ["Al", 0.4484, 0.6432, 0.621], ["Hf", 0.4587, 0.4122, 0.6773], ["N", 0.7587, 0.0091, 0.813], ["N", 0.3745, 0.6123, 0.9157], ["O", 0.8252, 0.7631, 0.5141], ["N", 0.6387, 0.3867, 0.8988], ["O", 0.0944, 0.12, 0.8732], ["N", 0.9006, 0.5497, 0.692], ["Hf", 0.0168, 0.2573, 0.8359], ["Hf", 0.2714, 0.7574, 0.9256], ["O", 0.6298, 0.6149, 0.4902], ["N", 0.8448, 0.2847, 0.8587], ["N", 0.9147, 0.4992, 0.5126], ["N", 0.5994, 0.8258, 0.7637], ["O", 0.7691, 0.2083, 0.6106], ["Hf", 0.2347, 0.9991, 0.8605], ["Hf", 0.0577, 0.478, 0.6659], ["O", 0.6928, 0.3614, 0.5336], ["O", 0.5511, 0.1722, 0.6434], ["N", 0.3482, 0.0959, 0.7091], ["O", 0.9443, 0.5299, 0.856], ["Hf", 0.0228, 0.9465, 0.665], ["Al", 0.9406, 0.6544, 0.5268], ["Hf", 0.9469, 0.943, 0.8108], ["O", 0.7608, 0.5353, 0.5936], ["O", 0.4619, 0.4691, 0.5204], ["Hf", 0.5383, 0.7108, 0.7119], ["O", 0.8379, 0.3064, 0.7143], ["N", 0.4027, 0.5889, 0.6785], ["O", 0.1576, 0.339, 0.872], ["Al", 0.1358, 0.9877, 0.5631], ["O", 0.852, 0.0739, 0.914], ["O", 0.9905, 0.4032, 0.6137], ["Hf", 0.2429, 0.9616, 0.7432], ["Hf", 0.7148, 0.1894, 0.6774], ["Hf", 0.4494, 0.0185, 0.655], ["O", 0.8948, 0.6938, 0.9413], ["O", 0.5584, 0.711, 0.5816], ["Hf", 0.9349, 0.7033, 0.7403], ["O", 0.2342, 0.3357, 0.531], ["O", 0.9714, 0.6693, 0.5848], ["O", 0.149, 0.1005, 0.5083], ["O", 0.3359, 0.1519, 0.8717], ["N", 0.305, 0.8219, 0.8542], ["Al", 0.7376, 0.7208, 0.9361], ["O", 0.1044, 0.8712, 0.6097], ["N", 0.1506, 0.6671, 0.9678], ["N", 0.5372, 0.6114, 0.826], ["Hf", 0.7198, 0.189, 0.8119], ["N", 0.7235, 0.6304, 0.8819], ["O", 0.1116, 0.0748, 0.7071], ["O", 0.3767, 0.0104, 0.7966], ["N", 0.3878, 0.3711, 0.7422]]}, "definitions": "The barrier for holes is the channel's valence edge less the insulator's, and that for electrons is the insulator's conduction edge less the channel's. By our own rule, the glass's valence edge passes over one filled level for every 20 anions, which in oxides usually puts it 0.2 to 0.7 eV under the highest, and with nitrogen can put it further. Its conduction edge passes over up to as many empty levels that are spread over fewer than ten atoms.", "run_times": ["r²SCAN and HSE06 on the channel's crystal in our DFT code (8 atoms): 49 s on 16 vCPUs (AMD EPYC).", "melt, quench and vibrations of the glass with PET-MAD, 6 runs (105 atoms): 884 to 3,028 s each on 4 vCPUs (AMD EPYC, Intel Xeon).", "r²SCAN relaxation of the glass in our DFT code, 6 runs (105 atoms): 165 to 512 s each on 16 vCPUs (AMD EPYC, Intel Xeon).", "levels of the glass in our DFT code, once with HSE06 and twice with dielectric-dependent PBE0, 6 runs (105 atoms): 536 to 952 s each on 16 vCPUs (AMD EPYC, Intel Xeon).", "melt and quench of the insulator on the channel with PET-MAD, 10 runs (225 atoms): 1,006 to 1,425 s each on 16 vCPUs (AMD EPYC, Intel Xeon).", "r²SCAN relaxation of the stack in our DFT code, 10 runs (225 atoms): 273 to 801 s each on 16 vCPUs (AMD EPYC, Intel Xeon)."]}